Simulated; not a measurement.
{"property": "binding energies and charge levels of a defect pair", "host": "SiGe, ordered as zinc blende (the real alloy is random)", "formula": "SiGe", "space_group": "F-43m", "defect": "Sn on a site of Ge next to an interstitial O", "symbol": "Sn_Ge–O_i", "method": "The defects' values and the gaps are calculated by DFT, and not measured. The main ones are the hybrid HSE06's, with r²SCAN's beside them where those were obtained. The program is the DFT code, a plane-wave PAW code, at 420 eV, with one mean-value k-point in each supercell. In every functional the cell is held at r²SCAN's lattice, and the host's sites and the distances between them are r²SCAN's. At each charge r²SCAN relaxed many starts in the small cell (sites, bonds made or broken, spins and random moves), and the best of those in the main cell. HSE06 then relaxed the best few at the charges that might be stable, with further starts where a carrier might settle on one atom. In the main cell the lowest states' energies add r²SCAN's change from that k-point to a 2×2×2 mesh. Charged cells have Kumagai and Oba's correction (Phys. Rev. B 89, 195205), by our own code, with the static permittivity. Band edges are the perfect crystal's in the same functional, a hybrid's from a coarse mesh plus r²SCAN's change to a fine one, and they aren't shifted to the measured gap. As a check of the size, r²SCAN's lowest structures were relaxed again in the large cell. There is no spin–orbit coupling, dispersion term or vibrational energy. Each run's spin is collinear and fixed. Open shells with no net spin were tried only on dangling bonds in a covalent crystal, or where some moments had turned over by themselves. Holes on separate anions were mostly tried only with parallel spins, so their net spin is undecided.", "known_error": "Against 60 measured levels of pairs, most of them in Si and none a deep one in an oxide, this method's HSE06 missed by 0.09 eV on average and by at most 0.42, so close levels or spins may be in the wrong order, and 14 of the 60 came out metastable or at or beyond a band's edge. Against 18 measured binding energies HSE06 missed by 0.21 eV on average and by at most 0.74, nearly always binding too strongly. Other functionals' values weren't checked against measurements. Levels in wide-gap oxides and nitrides are probably less sure, since they move with the share of exact exchange. The large cell moved about 95% of r²SCAN's levels and bindings by 0.09 eV or less, though it tends to move a layered host's further. Searching 61 defects again, with three times the random moves, found a lower state in HSE06 for 5 of them, by 0.2 to 0.5 eV, and at 7 of 183 stable charges.", "definitions": "The two parts are nearest neighbours of their kinds of site, and an interstitial lies beside its partner or on an atom beside it. A binding energy is the separate parts' energy less the pair's, so it's positive where they attract. At a fixed charge the parts share it in the cheapest way that their counted states allow, which may leave a hole (h⁺) or an electron (e⁻) to the crystal. At a given Fermi level each has its own stable charge, and electrons come and go at that level. A neutral defect is the lowest of its neutral state and its charged ones with their carriers given to the crystal, at the band's edge or self-trapped. Each charge has the lowest sites, shape and spin that were found for it, so a level may join states on unlike sites. Levels are thermodynamic. Stable charges, structures and unlabelled values are HSE06's. A level at or just beyond an edge is of a localised state, and may lie inside the real gap, above all where HSE06's is too narrow. Another functional's values are for the same charges, from its own valence band, and may lie outside its own gap. They're left out where no such state was obtained in it, or its lowest isn't counted. A state isn't counted if a carrier has over 30% of its weight spread on the far half of the atoms, so shallow, hydrogen-like levels are missing, and such a donor or acceptor shows as charged across the gap. Nor is one in which the host breaks down at an extreme charge, by joining its anions with more holes than the parts bring or by further atoms leaving their sites, though most that have a milder charge's shape do count, as do most pairs with v_O at +2. Such states weren't searched in full. A state's energy is its cell's less the perfect cell's, with its electrons exchanged at the valence band's top and no reservoir for its atoms. Its nearest atoms are in Å from its middle. An atom's moment is the spin in its share of the cell, which can be a neighbour's dangling bond's. A small v is a vacancy.", "notes_with_values_in_HSE06_unless_they_name_another_method": ["Some of these results are doubtful; see the notes after them."], "band_gap_eV": {"HSE06": 1.1, "r2SCAN": 0.77}, "binding_energies": {"at_fixed_charge": [{"reaction": "Sn_Ge(0) + O_i(0) → Sn_Ge–O_i(0)", "binding_eV": {"HSE06": -0.1, "r2SCAN": -0.09, "r2SCAN_in_the_large_cell": -0.09}}], "by_fermi_level_in_HSE06": [{"fermi_level": "the valence band's top", "reaction": "Sn_Ge(0) + O_i(0) → Sn_Ge–O_i(0)", "binding_eV": {"HSE06": -0.1}}, {"fermi_level": "mid-gap", "reaction": "Sn_Ge(0) + O_i(0) → Sn_Ge–O_i(0)", "binding_eV": {"HSE06": -0.1}}, {"fermi_level": "the conduction band's bottom", "reaction": "Sn_Ge(0) + O_i(0) → Sn_Ge–O_i(0)", "binding_eV": {"HSE06": -0.1}}], "between_neutral_defects_in_HSE06": {"binding_eV": {"HSE06": -0.1}, "with_their_carriers_in_the_crystal": []}}, "stable_charges_in_HSE06": [0], "charge_transition_levels": [], "parts_alone": {"Sn_Ge": {"stable_charges_in_HSE06": [0], "charge_transition_levels": []}, "O_i": {"stable_charges_in_HSE06": [0], "charge_transition_levels": []}}, "states": [{"method": "HSE06, with r²SCAN's change to the finer mesh in its energy", "charge": 0, "stable_for_fermi_levels_eV": [0.0, 1.1], "net_spin_μB": 0, "structure": "One Sn lies on a 4-fold site of Ge, with 4 Si at 2.53 to 2.54 Å. One O lies between the sites, with 1 Si at 1.61 Å and 1 Ge at 1.78 Å. Those two atoms are 3.54 Å apart. Of the host's other atoms, these have drawn apart: Si–Ge from 2.40 to 3.23 Å.", "energy_eV": {"HSE06": -2298.416}, "of_which_Kumagai_Oba_correction_eV": 0, "nearest_atoms": ["Sn -0.59 1.12 1.24", "O 0.59 -1.12 -1.24", "Si 1.15 -0.16 -0.07", "Ge -0.85 -1.96 -1.86", "Si -2.05 -0.36 2.68", "Si -2.05 2.57 -0.25", "Si 0.89 2.58 2.69", "Si 0.74 -3.22 -3.09", "Ge 2.35 1.25 -1.52", "Ge 2.31 -1.66 1.33", "Si -2.07 -0.28 -3.02"], "next_state_found": {"method": "HSE06, with r²SCAN's change to the finer mesh in its energy", "higher_by_eV": {"HSE06": 0.08}, "net_spin_μB": 0, "structure": "One Sn lies on a 4-fold site of Ge, with 4 Si at 2.49 to 2.54 Å and 1 O at 2.96 Å. One O lies between the sites, with 1 Si at 1.61 Å and 1 Ge at 1.77 Å. Those two atoms are 2.96 Å apart. Of the host's other atoms, these have drawn apart: Si–Ge from 2.40 to 3.27 Å."}}, {"method": "HSE06, with r²SCAN's change to the finer mesh in its energy", "charge": -1, "stable_for_fermi_levels_eV": null, "net_spin_μB": 1, "structure": "One O lies between the sites, with 2 Si at 1.69 to 1.74 Å. One Sn lies on a 4-fold site of Ge, with 4 Si at 2.56 to 2.81 Å. Those two atoms are 4.50 Å apart. Its largest moments, in μB, are 0.24 on Sn.", "energy_eV": {"HSE06": -2296.433}, "of_which_Kumagai_Oba_correction_eV": 0.048}, {"method": "HSE06, with r²SCAN's change to the finer mesh in its energy", "charge": -2, "stable_for_fermi_levels_eV": null, "net_spin_μB": 0, "structure": "One O lies between the sites, with 2 Si at 1.72 to 1.75 Å. One Sn lies on a 4-fold site of Ge, with 4 Si at 2.56 to 2.72 Å. Those two atoms are 4.44 Å apart.", "energy_eV": {"HSE06": -2295.801}, "of_which_Kumagai_Oba_correction_eV": 0.266}], "search": {"charges_tried": [-2, -1, 0, 1, 2], "r2SCAN_relaxations_in_the_small_cell": 324, "r2SCAN_relaxations_in_the_main_cell": 27, "HSE06_relaxations": 6}, "host_crystal": {"lattice": "relaxed in r²SCAN", "primitive_cell_Å": ["2.7725 -2.7725 0.0000", "-2.7725 0.0000 -2.7724", "2.7725 2.7725 0.0000"], "atoms_Å": ["Ge 2.7725 2.7725 0.0000", "Si 1.3863 -1.3863 -1.3862"], "static_permittivity_in_r2SCAN_xx_yy_zz": [13.0, 13.0, 13.0], "supercells": {"small": {"atoms": 64, "nearest_image_Å": 11.1}, "main": {"atoms": 216, "nearest_image_Å": 16.6, "matrix": [[3, 6, 3], [3, 0, 3], [3, 0, -3]], "k_point": [0.23, -0.23, -0.25]}, "large": {"atoms": 512, "nearest_image_Å": 22.2}}}, "notes_on_the_results": {"notes_with_values_in_HSE06_unless_they_name_another_method": ["Sn_Ge–O_i(0) is metastable: in r²SCAN the same atoms are 1.02 eV lower as another defect, which isn't counted and wasn't itself searched. There: One Si lies 0.43 Å from a 4-fold site of Ge, with 1 O at 1.62 Å, 2 Si at 2.31 Å and 1 Sn at 2.52 Å. One Sn lies on a 4-fold site of Si, with 1 Si at 2.52 Å and 3 Ge at 2.57 to 2.58 Å. One O lies between the sites, with 2 Si at 1.61 to 1.62 Å.", "Sn_Ge(0) is metastable: in r²SCAN the same atoms are 0.19 eV lower as another defect, which isn't counted and wasn't itself searched. There: One Si lies on a 4-fold site of Ge, with 3 Si at 2.35 Å and 1 Sn at 2.54 Å. One Sn lies on a 4-fold site of Si, with 1 Si at 2.54 Å and 3 Ge at 2.58 Å. Those two atoms are 2.54 Å apart."]}, "run_times": ["search of many r²SCAN relaxations, four at a time, in the small cell, 9 runs (64 to 65 atoms): 869 to 2,146 s each on 16 vCPUs (AMD EPYC, Intel Xeon).", "r²SCAN relaxation, in the main cell, 28 runs: 5 to 14 s each on one H100.", "HSE06 band edges, in the primitive cell (2 atoms): 12 s on 32 vCPUs (AMD EPYC).", "r²SCAN band edges, in the primitive cell, 2 runs (2 atoms): 7 to 19 s each on 32 vCPUs (AMD EPYC).", "HSE06 relaxation, in the main cell, 7 runs: 10 to 30 s each on one H100.", "r²SCAN single point, in the main cell on 2×2×2 k-points, 17 runs: 7 to 14 s each on one H100.", "r²SCAN single point, in the main cell, 6 runs: 4 to 6 s each on one H100.", "r²SCAN relaxation, in the large cell, 2 runs: 13 to 19 s each on one H100."]}